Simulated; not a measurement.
{"material": "amorphous SiO₂/largely crystalline HfO₂ with an oxide layer of 75% Te and 25% Zr", "family": "dipole layers between amorphous silica and largely crystalline hafnia", "design": {"dopant": "Te", "codopant": "Zr", "share": 25}, "added_cations_1e14_per_cm2": {"Te": 5.44, "Zr": 1.81}, "method": "Learned potentials made this structure. NEP89 quenched the two films, and PET-MAD relaxed them, and then, with every mass set to 25 u, melted the middle of the stack at 5000 K, held it at 3200 K for 4.5 ps, cooled it to 1400 K in 9 ps and then to 100 K, and relaxed it. r²SCAN at 500 eV (PAW, Γ point, dipole correction) then relaxed it for up to 12 steps, towards 0.12 eV/Å. Atoms tagged 0 stayed where the potentials put them, and those tagged 2 moved as one body. The undoped stacks' and crystalline oxides' values were calculated beforehand in the DFT code, with the same PAW files. A threshold shift is the vacuum step of a blank, which is the same stack with a layer of HfO₂, less this stack's.", "check_against_measurements": "This method missed its check: for six elements, differences between mean shifts were 0.32 V off, where 0.25 was allowed and predicting no change gives 0.44. That supports a large change's direction, and not its size. The other quantities are unchecked. No measured shift was compared for Te. No measured shift was compared for Zr.", "limits": "There is no silicon channel, gate metal or fixed charge, and the layer was put at the interface by hand. The potentials have no explicit long-range electrostatics. PET-MAD's energies favour large dipoles more than r²SCAN's do, so it probably exaggerates differences between layers. The slab's free faces can set its gap. The melt's height is fixed by an assumed volume for each oxide, which the added thickness mostly repeats.", "note": "This is one small glass. Its step scatters from glass to glass by 0.6 to 1.2 V, depending on the layer, so only the mean of many is a prediction. A state's shares are as the DFT code divides it among the atoms, and another division would give other shares.", "zero_of_the_shifts": "The blank only adds HfO₂ to HfO₂, which should shift nothing, yet its vacuum step lies 0.26 ± 0.05 V from that of the stack with no layer, for an unknown cause. So the zero of these shifts is unsure by about that much, and those from the blank were mostly more negative than the measured ones.", "threshold_shift_of_all_cells_V": {"mean": -0.697, "standard_error": 0.067, "cells": 126, "mean_from_the_stack_with_no_layer": -0.439}, "r2SCAN": {"vacuum_step_hafnia_less_silica_eV": -0.785, "slab_gap_eV": 2.623, "highest_filled_state_shares": {"O": 0.94, "Si": 0.0, "Hf": 0.05, "Te": 0.0, "Zr": 0.0}, "lowest_empty_state_shares": {"O": 0.43, "Si": 0.01, "Hf": 0.05, "Te": 0.51, "Zr": 0.01}, "threshold_shift_V": -1.121, "largest_force_left_eV_per_angstrom": 0.116, "dopants": {"Te": {"effective_coordination_number": 3.48, "oxygen_bond_angstrom": 1.928, "share_of_its_oxygens_on_Si": 0.36, "share_of_its_oxygens_on_Hf": 0.55}, "Zr": {"effective_coordination_number": 4.09, "oxygen_bond_angstrom": 2.002, "share_of_its_oxygens_on_Si": 0.11, "share_of_its_oxygens_on_Hf": 0.67}}, "Si_O_Si_bridges": 43, "oxygens_on_one_Si": 10, "O_O_bonds": 0}, "structure_from_the_learned_potentials": {"cell_angstrom": [10.5, 10.5, 30.0], "elements": "O O O O O Si O Si O O O O Si O Si O Si O Si O O O O Si O Si Si Si O Si O O O Si O Si Si O Si Si O O Si O O Si O Si O O O O O O O Si Si O O O O Si O O O O O O Si O O Si O Hf O O O O Hf Hf O O Hf O O Hf O O Hf O Hf O O O O O Hf O Hf O O O O O O O Hf O O O Hf Hf Hf O O Hf O Hf Hf O O O Hf Hf Hf O O O O O O Hf Hf Hf O O Hf O O O O O O Hf Te Te O O O O O O O Zr Te O O Te Te O O O O Zr Te O O O", "tags": "000101110101011001100000000101101110000000101101110011000101111110111101122221211211221121212222121122221221211221121212221111222112111211111212111111111111111111111111", "positions_angstrom": [[1.98, 3.914, 8.007], [7.871, 2.614, 8.125], [5.545, 5.747, 6.629], [5.403, 8.05, 10.545], [4.013, 0.08, 6.049], [0.796, 1.6, 12.243], [3.412, 4.528, 10.515], [1.901, 4.116, 13.735], [9.98, 6.447, 5.247], [1.499, 0.61, 17.008], [4.756, 4.007, 8.396], [0.618, 8.453, 11.996], [0.583, 4.335, 8.736], [7.222, 9.678, 9.637], [2.236, 8.412, 11.643], [0.914, 9.46, 8.986], [7.845, 2.907, 6.51], [1.743, 2.728, 12.9], [1.963, 0.059, 9.646], [8.814, 4.104, 5.988], [8.344, 1.584, 5.674], [6.611, 7.559, 8.306], [1.002, 4.284, 5.593], [5.262, 9.753, 6.665], [1.362, 9.98, 6.472], [8.335, 0.04, 6.197], [10.143, 5.045, 6.087], [8.673, 3.458, 12.079], [5.351, 8.254, 6.041], [5.881, 6.704, 11.315], [9.845, 2.35, 12.254], [2.798, 0.661, 8.3], [8.956, 4.86, 12.785], [7.806, 0.032, 10.852], [4.896, 2.221, 13.22], [9.176, 7.733, 5.885], [5.084, 4.227, 6.827], [10.095, 8.07, 7.182], [2.203, 3.553, 6.419], [0.196, 9.522, 7.538], [6.27, 3.27, 6.259], [4.989, 9.603, 8.252], [6.027, 2.165, 12.072], [9.394, 0.018, 7.452], [8.719, 1.154, 10.14], [4.884, 4.189, 9.983], [2.123, 1.965, 6.114], [2.215, 5.461, 11.017], [6.553, 0.682, 11.672], [5.862, 5.433, 10.326], [6.756, 10.362, 6.536], [8.835, 9.25, 5.268], [2.469, 7.046, 10.813], [8.757, 9.622, 11.771], [10.26, 2.956, 8.909], [2.582, 0.539, 6.701], [6.294, 7.138, 6.758], [2.784, 9.621, 10.7], [7.734, 7.048, 6.078], [4.806, 6.388, 12.494], [8.395, 3.706, 10.5], [8.122, 6.181, 13.229], [7.359, 6.844, 11.96], [2.106, 5.278, 12.617], [1.274, 1.147, 10.718], [10.331, 5.324, 7.69], [5.44, 2.858, 10.727], [0.892, 5.02, 10.173], [8.795, 2.574, 9.413], [7.298, 2.92, 12.724], [3.7, 4.014, 6.01], [6.0, 8.748, 9.209], [7.62, 8.024, 18.877], [1.819, 7.296, 23.225], [5.317, 0.613, 24.753], [0.069, 0.927, 22.927], [5.316, 3.42, 24.691], [5.094, 2.232, 21.007], [8.82, 2.046, 23.22], [7.015, 9.095, 20.658], [5.529, 6.678, 16.919], [1.817, 0.614, 24.748], [3.534, 3.523, 20.592], [9.362, 7.136, 13.719], [5.32, 8.674, 24.699], [5.32, 7.298, 23.23], [8.673, 7.546, 21.095], [3.145, 10.29, 19.713], [3.57, 9.962, 24.325], [1.794, 7.842, 21.046], [0.071, 9.964, 24.323], [9.136, 4.965, 20.962], [3.568, 0.928, 22.933], [8.819, 5.861, 24.75], [5.314, 5.86, 24.753], [7.073, 8.706, 22.748], [0.059, 6.446, 15.526], [0.069, 6.18, 22.931], [5.009, 0.852, 19.559], [7.0, 0.36, 19.305], [1.817, 5.86, 24.746], [3.568, 6.181, 22.93], [1.815, 3.421, 24.686], [7.068, 6.181, 22.938], [3.363, 7.16, 19.085], [3.562, 3.45, 22.736], [0.066, 4.71, 24.315], [5.487, 7.417, 20.911], [0.068, 8.701, 22.745], [9.066, 2.192, 20.995], [0.038, 3.596, 20.644], [3.565, 4.71, 24.317], [5.318, 2.046, 23.224], [8.763, 10.03, 20.893], [10.423, 7.379, 19.205], [7.07, 9.964, 24.329], [5.13, 8.785, 18.748], [1.818, 2.045, 23.217], [6.884, 5.283, 16.319], [1.822, 8.672, 24.694], [8.817, 3.422, 24.689], [0.064, 3.452, 22.732], [1.831, 1.099, 18.914], [5.395, 6.485, 18.955], [10.405, 8.77, 20.706], [7.163, 5.414, 18.491], [7.067, 3.455, 22.738], [7.069, 0.931, 22.939], [8.82, 8.673, 24.702], [4.718, 0.571, 17.439], [5.256, 9.997, 21.07], [7.067, 4.711, 24.322], [8.988, 0.992, 19.427], [3.702, 8.597, 20.589], [0.197, 2.343, 18.913], [8.824, 0.614, 24.75], [8.76, 6.134, 19.509], [3.23, 8.859, 16.292], [3.474, 2.302, 18.968], [4.59, 4.87, 19.628], [0.717, 8.387, 14.918], [3.577, 8.704, 22.743], [3.009, 8.491, 13.084], [8.82, 7.3, 23.23], [4.238, 7.318, 14.079], [9.9, 3.416, 17.202], [1.354, 6.205, 16.96], [0.423, 10.451, 19.805], [8.407, 2.485, 17.833], [9.382, 10.024, 17.797], [8.967, 4.829, 16.198], [3.23, 3.872, 14.683], [5.794, 3.831, 15.714], [1.925, 10.154, 15.372], [8.116, 8.845, 17.187], [0.747, 0.328, 13.317], [0.748, 4.746, 14.656], [9.906, 9.128, 13.31], [4.987, 9.289, 16.878], [1.785, 2.295, 21.057], [1.796, 4.767, 20.221], [5.53, 8.565, 14.295], [3.159, 0.914, 14.652], [1.601, 6.298, 18.928], [4.447, 2.427, 15.082], [9.042, 7.291, 16.716], [10.131, 4.753, 18.636], [7.137, 5.997, 14.471]]}, "structure_after_r2SCAN": {"cell_angstrom": [10.5, 10.5, 30.0], "elements": "O O O O O Si O Si O O O O Si O Si O Si O Si O O O O Si O Si Si Si O Si O O O Si O Si Si O Si Si O O Si O O Si O Si O O O O O O O Si Si O O O O Si O O O O O O Si O O Si O Hf O O O O Hf Hf O O Hf O O Hf O O Hf O Hf O O O O O Hf O Hf O O O O O O O Hf O O O Hf Hf Hf O O Hf O Hf Hf O O O Hf Hf Hf O O O O O O Hf Hf Hf O O Hf O O O O O O Hf Te Te O O O O O O O Zr Te O O Te Te O O O O Zr Te O O O", "tags": "000101110101011001100000000101101110000000101101110011000101111110111101122221211211221121212222121122221221211221121212221111222112111211111212111111111111111111111111", "positions_angstrom": [[1.98, 3.914, 8.007], [7.871, 2.614, 8.125], [5.545, 5.747, 6.629], [5.39, 8.061, 10.525], [4.013, 0.08, 6.049], [0.905, 1.673, 12.174], [3.442, 4.548, 10.511], [2.006, 4.206, 13.582], [9.98, 6.447, 5.247], [1.658, 0.74, 16.727], [4.756, 4.007, 8.396], [0.72, 8.572, 11.888], [0.583, 4.335, 8.736], [7.203, 9.712, 9.642], [2.323, 8.44, 11.538], [0.914, 9.46, 8.986], [7.845, 2.907, 6.51], [1.883, 2.825, 12.739], [1.975, 0.066, 9.619], [8.814, 4.104, 5.988], [8.344, 1.584, 5.674], [6.611, 7.559, 8.306], [1.002, 4.284, 5.593], [5.262, 9.753, 6.665], [1.362, 9.98, 6.472], [8.335, 0.04, 6.197], [10.143, 5.045, 6.087], [8.779, 3.512, 12.032], [5.351, 8.254, 6.041], [5.936, 6.708, 11.232], [9.95, 2.411, 12.211], [2.798, 0.661, 8.3], [9.125, 4.955, 12.623], [7.857, 0.033, 10.848], [5.096, 2.26, 13.318], [9.176, 7.733, 5.885], [5.084, 4.227, 6.827], [10.095, 8.07, 7.182], [2.203, 3.553, 6.419], [0.196, 9.522, 7.538], [6.27, 3.27, 6.259], [4.989, 9.603, 8.252], [6.154, 2.235, 12.121], [9.394, 0.018, 7.452], [8.785, 1.13, 10.116], [4.917, 4.195, 9.982], [2.123, 1.965, 6.114], [2.25, 5.526, 10.926], [6.681, 0.754, 11.713], [5.897, 5.454, 10.228], [6.756, 10.362, 6.536], [8.835, 9.25, 5.268], [2.521, 7.096, 10.654], [8.8, 9.566, 11.714], [10.26, 2.956, 8.909], [2.582, 0.539, 6.701], [6.294, 7.138, 6.758], [2.869, 9.664, 10.625], [7.734, 7.048, 6.078], [4.917, 6.338, 12.443], [8.395, 3.693, 10.47], [8.258, 6.268, 13.013], [7.458, 6.88, 11.751], [2.097, 5.44, 12.529], [1.317, 1.178, 10.657], [10.331, 5.324, 7.69], [5.498, 2.911, 10.789], [0.906, 5.044, 10.149], [8.804, 2.555, 9.402], [7.432, 3.011, 12.748], [3.7, 4.014, 6.01], [6.006, 8.76, 9.204], [7.775, 8.092, 18.484], [1.993, 7.316, 22.843], [5.49, 0.633, 24.371], [0.242, 0.946, 22.544], [5.489, 3.44, 24.309], [5.279, 2.296, 20.638], [8.993, 2.066, 22.838], [7.184, 9.14, 20.291], [5.665, 6.68, 16.568], [1.99, 0.633, 24.366], [3.707, 3.564, 20.22], [9.489, 7.24, 13.494], [5.494, 8.693, 24.317], [5.494, 7.317, 22.847], [8.838, 7.576, 20.7], [3.337, 10.342, 19.333], [3.743, 9.982, 23.942], [1.967, 7.849, 20.646], [0.244, 9.984, 23.94], [9.298, 5.01, 20.572], [3.742, 0.948, 22.551], [8.993, 5.881, 24.368], [5.488, 5.88, 24.37], [7.246, 8.725, 22.366], [0.238, 6.487, 15.32], [0.242, 6.2, 22.549], [5.204, 0.916, 19.201], [7.175, 0.401, 18.949], [1.991, 5.88, 24.364], [3.742, 6.2, 22.548], [1.989, 3.44, 24.303], [7.242, 6.201, 22.555], [3.549, 7.25, 18.722], [3.736, 3.47, 22.353], [0.24, 4.729, 23.933], [5.659, 7.466, 20.532], [0.242, 8.72, 22.362], [9.234, 2.223, 20.633], [0.184, 3.645, 20.278], [3.738, 4.73, 23.935], [5.491, 2.066, 22.842], [8.935, 10.058, 20.525], [10.603, 7.423, 18.839], [7.244, 9.983, 23.947], [5.312, 8.852, 18.388], [1.991, 2.065, 22.835], [7.037, 5.262, 16.048], [1.996, 8.691, 24.312], [8.991, 3.442, 24.307], [0.237, 3.471, 22.35], [2.002, 1.182, 18.649], [5.538, 6.54, 18.594], [10.569, 8.803, 20.336], [7.306, 5.461, 18.179], [7.24, 3.474, 22.356], [7.242, 0.951, 22.557], [8.994, 8.692, 24.32], [4.973, 0.646, 17.067], [5.429, 10.049, 20.703], [7.24, 4.731, 23.94], [9.153, 1.022, 19.071], [3.88, 8.664, 20.224], [0.332, 2.39, 18.564], [8.997, 0.634, 24.368], [8.94, 6.178, 19.116], [3.431, 8.931, 16.03], [3.668, 2.365, 18.594], [4.689, 4.931, 19.216], [0.849, 8.423, 14.725], [3.751, 8.724, 22.361], [3.116, 8.466, 12.96], [8.994, 7.319, 22.848], [4.315, 7.308, 13.98], [10.044, 3.413, 16.854], [1.583, 6.318, 16.679], [0.599, 10.476, 19.454], [8.545, 2.522, 17.511], [9.541, 10.045, 17.45], [9.09, 4.825, 15.91], [3.395, 4.077, 14.434], [5.996, 3.755, 15.501], [2.074, 10.232, 15.137], [8.312, 8.862, 16.805], [0.876, 0.425, 13.258], [0.829, 4.704, 14.541], [10.008, 9.181, 13.222], [5.199, 9.366, 16.535], [1.968, 2.304, 20.651], [1.954, 4.809, 19.926], [5.606, 8.561, 14.095], [3.366, 0.936, 14.46], [1.804, 6.365, 18.663], [4.436, 2.571, 15.075], [9.212, 7.251, 16.491], [10.327, 4.788, 18.245], [7.276, 6.068, 14.249]]}, "run_times": ["melt and quench of 2 cells with the learned potential PET-MAD, 64 runs (168 atoms): 2,189 to 7,628 s each on 4 vCPUs (AMD EPYC, Intel Xeon).", "r²SCAN relaxation, 128 runs (168 atoms): 124 to 956 s each on 16 vCPUs (AMD EPYC, Intel Xeon).", "HSE06 single point, 3 runs (168 atoms): 392 to 545 s each on 16 vCPUs (AMD EPYC)."]}